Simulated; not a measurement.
{"material": "amorphous SiO₂/largely crystalline HfO₂ with an oxide layer of Sr, at 3.6×10¹⁴ cations/cm²", "family": "thinner and thicker dipole layers between amorphous silica and largely crystalline hafnia", "design": {"dopant": "Sr", "codopant": null, "share": 50, "cations": 4}, "added_cations_1e14_per_cm2": {"Sr": 3.63}, "method": "Learned potentials made this structure. NEP89 quenched the two films, and PET-MAD relaxed them, and then, with every mass set to 25 u, melted the middle of the stack at 5000 K, held it at 3200 K for 4.5 ps, cooled it to 1400 K in 9 ps and then to 100 K, and relaxed it. r²SCAN at 500 eV (PAW, Γ point, dipole correction) then relaxed it for up to 12 steps, towards 0.12 eV/Å. Atoms tagged 0 stayed where the potentials put them, and those tagged 2 moved as one body. The undoped stacks' and crystalline oxides' values were calculated beforehand in the DFT code, with the same PAW files. A threshold shift is the vacuum step of a blank, which is the same stack with a layer of HfO₂, less this stack's. The blank's layer has as many cations as this one. What HSE06 adds to the blank is taken from a blank with eight. No cell was tested for whether bonds still join the silica to the hafnia.", "check_against_measurements": "At this dose the method failed its check. With La, Al and Y, mean shifts from the blank were 0.165 V off, where predicting no shift gives 0.166, though the three came out in the measured order. From the stack with no layer, which wasn't the check's zero, they were 0.05 V off. The measured values were interpolated or scaled from other doses, and the other elements and quantities are unchecked at this one. Measured with Sr alone, in other stacks: the most negative of five caps of unknown dose (Kirsch et al., Applied Physics Letters, 2008), whose shifts were 0.25 to 0.6 V in size (Sivasubramani et al., VLSI Symposium 2007).", "limits": "There is no silicon channel, gate metal or fixed charge, and the layer was put at the interface by hand. The potentials have no explicit long-range electrostatics. PET-MAD's energies favour large dipoles more than r²SCAN's do, so it probably exaggerates differences between layers. The slab's free faces can set its gap. The melt's height is fixed by an assumed volume for each oxide, which the added thickness mostly repeats.", "note": "This is one small glass. Its step scatters from glass to glass by 0.6 to 1.2 V, depending on the layer, so only the mean of many is a prediction. A state's shares are as the DFT code divides it among the atoms, and another division would give other shares.", "zero_of_the_shifts": "The blank only adds HfO₂ to HfO₂, which should shift nothing, yet its vacuum step lies 0.21 ± 0.05 V from that of the stack with no layer, for an unknown cause. So the zero of these shifts is unsure by about that much, and those from the blank were mostly more negative than the measured ones.", "threshold_shift_of_all_cells_V": {"mean": -0.639, "standard_error": 0.076, "cells": 128, "mean_from_the_stack_with_no_layer": -0.425}, "r2SCAN": {"vacuum_step_hafnia_less_silica_eV": -0.935, "slab_gap_eV": 3.919, "highest_filled_state_shares": {"O": 0.94, "Si": 0.03, "Hf": 0.01, "Sr": 0.02}, "lowest_empty_state_shares": {"O": 0.46, "Si": 0.0, "Hf": 0.53, "Sr": 0.0}, "threshold_shift_V": -1.055, "largest_force_left_eV_per_angstrom": 0.103, "dopants": {"Sr": {"effective_coordination_number": 5.68, "oxygen_bond_angstrom": 2.559, "share_of_its_oxygens_on_Si": 0.6, "share_of_its_oxygens_on_Hf": 0.6}}, "Si_O_Si_bridges": 43, "oxygens_on_one_Si": 11, "O_O_bonds": 0}, "structure_from_the_learned_potentials": {"cell_angstrom": [10.5, 10.5, 28.0], "elements": "O O O Si O O O Si Si Si O O O O Si O O O O O O O O O O Si Si O O O Si Si O Si O O Si O O O Si Si Si O Si O O Si O O O O O O O O Si O Si O O Si Si O Si O Si Si O Si O O O Hf O O Hf O O Hf O O O Hf O O Hf Hf Hf O O Hf Hf O O O Hf Hf O O O O O O O Hf O Hf Hf Hf O O O O O O O Hf O O Hf O O Hf O Hf O O O Hf Hf O Hf O O O O O O O O Hf Hf O Sr O O Sr Sr Sr O O", "tags": "10011101101011011000001010011010111000100000101001110010001011000011011122122111111212222111221121222212211112121222111122112111111121211222212111111111", "positions_angstrom": [[6.58, 0.71, 11.868], [8.244, 7.063, 5.364], [1.873, 1.411, 7.183], [2.944, 4.983, 11.354], [8.999, 4.065, 17.346], [2.331, 6.162, 10.364], [1.326, 9.439, 7.452], [7.116, 6.638, 10.985], [9.724, 2.577, 9.814], [7.905, 9.722, 8.659], [7.107, 3.132, 12.351], [9.821, 8.393, 6.642], [8.04, 7.952, 11.07], [1.836, 3.839, 11.588], [4.308, 3.884, 6.572], [2.839, 1.232, 11.479], [6.032, 2.688, 9.955], [9.495, 9.501, 8.989], [7.973, 9.884, 5.448], [5.726, 4.216, 5.849], [7.394, 2.097, 5.716], [3.8, 10.243, 7.677], [1.31, 2.1, 13.416], [7.485, 3.846, 7.765], [7.36, 5.827, 9.591], [7.238, 3.66, 6.152], [0.405, 1.994, 6.932], [0.362, 2.009, 10.815], [7.521, 5.745, 12.297], [1.698, 5.361, 7.919], [5.1, 8.18, 12.419], [2.68, 9.256, 8.3], [4.155, 4.19, 10.664], [2.794, 10.082, 11.419], [8.392, 1.861, 10.341], [7.784, 0.582, 7.778], [1.443, 4.853, 6.388], [3.001, 4.612, 5.878], [3.436, 5.544, 12.751], [8.394, 4.509, 5.374], [8.338, 4.94, 8.623], [3.43, 1.327, 7.573], [1.965, 6.646, 8.858], [0.536, 7.417, 8.915], [7.454, 9.658, 11.566], [4.382, 4.26, 8.176], [9.377, 4.177, 9.647], [0.031, 8.687, 8.045], [7.431, 8.528, 7.621], [2.355, 9.628, 9.877], [4.218, 9.346, 11.724], [6.516, 8.929, 12.817], [0.649, 3.451, 6.296], [0.347, 5.81, 5.585], [7.02, 9.836, 9.961], [4.195, 2.248, 6.485], [9.213, 5.822, 5.9], [9.158, 5.789, 7.527], [7.92, 4.347, 13.037], [9.852, 1.128, 6.052], [4.616, 7.632, 13.858], [1.608, 2.253, 11.821], [8.248, 0.815, 6.224], [3.086, 7.684, 8.239], [8.273, 8.459, 6.205], [10.147, 2.132, 8.328], [0.534, 6.852, 14.725], [4.611, 3.251, 9.457], [3.798, 1.894, 9.045], [6.988, 2.076, 11.109], [1.788, 9.61, 12.548], [5.555, 7.086, 11.272], [9.098, 1.133, 20.36], [5.175, 9.969, 21.061], [4.825, 6.382, 18.618], [3.901, 2.827, 22.259], [5.374, 6.29, 20.748], [9.073, 9.464, 15.976], [9.422, 8.034, 19.896], [0.558, 4.266, 18.009], [9.986, 7.304, 13.624], [3.883, 8.132, 16.861], [9.809, 9.86, 18.341], [2.794, 7.852, 22.005], [9.179, 2.146, 15.198], [1.006, 4.503, 20.566], [5.268, 2.756, 20.718], [7.728, 1.09, 21.897], [0.337, 6.499, 20.548], [1.978, 9.775, 18.723], [5.498, 9.532, 18.912], [7.857, 5.168, 18.641], [2.554, 4.506, 21.868], [3.355, 9.807, 22.454], [8.817, 3.984, 20.05], [7.176, 6.866, 19.726], [10.436, 2.701, 20.825], [2.239, 1.264, 18.096], [5.973, 8.238, 21.55], [6.823, 6.077, 22.246], [3.76, 4.41, 20.223], [6.288, 4.475, 20.342], [2.568, 3.398, 18.066], [8.688, 9.611, 21.859], [1.1, 8.447, 21.096], [0.214, 3.404, 14.408], [1.664, 6.536, 18.817], [5.774, 0.901, 17.49], [5.782, 8.15, 17.557], [7.949, 7.711, 21.42], [3.791, 0.76, 17.021], [9.097, 2.76, 22.378], [6.036, 1.966, 15.754], [1.423, 2.836, 22.431], [1.524, 6.261, 22.31], [1.078, 0.844, 20.89], [1.922, 7.715, 14.885], [9.408, 7.936, 17.609], [9.785, 5.995, 18.665], [3.895, 5.159, 16.124], [10.185, 9.94, 20.297], [3.828, 7.88, 20.347], [1.236, 5.403, 14.356], [4.326, 4.438, 17.975], [6.112, 0.147, 22.636], [3.284, 6.22, 14.6], [7.831, 1.473, 17.464], [0.35, 2.396, 18.758], [7.623, 7.186, 17.166], [2.881, 8.042, 18.559], [7.528, 3.241, 16.178], [0.821, 3.777, 16.207], [7.86, 4.403, 21.744], [6.219, 9.65, 16.34], [6.391, 1.028, 20.332], [10.321, 6.904, 16.194], [9.498, 4.084, 12.993], [6.622, 2.842, 22.227], [9.253, 6.136, 21.756], [3.778, 1.03, 20.383], [3.979, 6.118, 22.268], [9.576, 0.681, 16.802], [2.653, 1.226, 22.029], [5.165, 2.62, 18.579], [2.64, 10.048, 14.997], [8.8, 10.045, 12.333], [1.092, 0.836, 16.531], [10.423, 8.478, 11.585], [7.318, 0.428, 14.258], [7.822, 7.322, 14.518], [7.509, 4.577, 14.595], [6.434, 4.503, 17.366]]}, "structure_after_r2SCAN": {"cell_angstrom": [10.5, 10.5, 28.0], "elements": "O O O Si O O O Si Si Si O O O O Si O O O O O O O O O O Si Si O O O Si Si O Si O O Si O O O Si Si Si O Si O O Si O O O O O O O O Si O Si O O Si Si O Si O Si Si O Si O O O Hf O O Hf O O Hf O O O Hf O O Hf Hf Hf O O Hf Hf O O O Hf Hf O O O O O O O Hf O Hf Hf Hf O O O O O O O Hf O O Hf O O Hf O Hf O O O Hf Hf O Hf O O O O O O O O Hf Hf O Sr O O Sr Sr Sr O O", "tags": "10011101101011011000001010011010111000100000101001110010001011000011011122122111111212222111221121222212211112121222111122112111111121211222212111111111", "positions_angstrom": [[6.486, 0.748, 11.791], [8.244, 7.063, 5.364], [1.873, 1.411, 7.183], [2.905, 4.982, 11.348], [8.705, 4.3, 17.214], [2.33, 6.163, 10.353], [1.326, 9.439, 7.452], [7.029, 6.713, 10.87], [9.698, 2.582, 9.804], [7.905, 9.722, 8.659], [7.03, 3.154, 12.309], [9.821, 8.393, 6.642], [7.971, 8.008, 10.989], [1.762, 3.872, 11.583], [4.308, 3.884, 6.572], [2.802, 1.302, 11.468], [6.036, 2.741, 9.896], [9.495, 9.501, 8.989], [7.973, 9.884, 5.448], [5.726, 4.216, 5.849], [7.394, 2.097, 5.716], [3.8, 10.243, 7.677], [1.203, 2.131, 13.405], [7.485, 3.846, 7.765], [7.329, 5.867, 9.511], [7.238, 3.66, 6.152], [0.405, 1.994, 6.932], [0.327, 2.009, 10.803], [7.366, 5.795, 12.168], [1.698, 5.361, 7.919], [5.015, 8.254, 12.302], [2.68, 9.256, 8.3], [4.104, 4.157, 10.675], [2.736, 10.159, 11.366], [8.362, 1.873, 10.322], [7.784, 0.582, 7.778], [1.443, 4.853, 6.388], [3.001, 4.612, 5.878], [3.39, 5.564, 12.732], [8.394, 4.509, 5.374], [8.338, 4.94, 8.623], [3.43, 1.327, 7.573], [1.965, 6.646, 8.858], [0.536, 7.417, 8.915], [7.381, 9.71, 11.508], [4.382, 4.26, 8.176], [9.362, 4.187, 9.652], [0.031, 8.687, 8.045], [7.431, 8.528, 7.621], [2.295, 9.686, 9.84], [4.166, 9.439, 11.617], [6.433, 8.972, 12.731], [0.649, 3.451, 6.296], [0.347, 5.81, 5.585], [6.954, 9.877, 9.906], [4.195, 2.248, 6.485], [9.213, 5.822, 5.9], [9.158, 5.789, 7.527], [7.815, 4.43, 12.912], [9.852, 1.128, 6.052], [4.483, 7.727, 13.726], [1.549, 2.286, 11.82], [8.248, 0.815, 6.224], [3.086, 7.684, 8.239], [8.273, 8.459, 6.205], [10.147, 2.132, 8.328], [0.311, 6.981, 14.581], [4.588, 3.258, 9.453], [3.798, 1.894, 9.045], [6.948, 2.106, 11.061], [1.719, 9.685, 12.478], [5.469, 7.181, 11.133], [8.747, 1.394, 20.181], [4.824, 10.23, 20.881], [4.48, 6.655, 18.432], [3.55, 3.088, 22.079], [5.023, 6.551, 20.569], [8.851, 9.67, 15.817], [9.066, 8.299, 19.71], [0.25, 4.525, 17.859], [9.753, 7.376, 13.47], [3.638, 8.36, 16.624], [9.599, 10.086, 18.16], [2.443, 8.113, 21.825], [8.959, 2.346, 15.049], [0.655, 4.764, 20.386], [4.917, 3.017, 20.539], [7.377, 1.351, 21.717], [-0.014, 6.76, 20.369], [1.788, 9.999, 18.502], [5.196, 9.772, 18.725], [7.533, 5.438, 18.452], [2.203, 4.766, 21.688], [3.004, 10.068, 22.274], [8.48, 4.252, 19.883], [6.824, 7.121, 19.544], [10.085, 2.962, 20.646], [1.989, 1.523, 17.946], [5.622, 8.499, 21.37], [6.472, 6.338, 22.066], [3.409, 4.671, 20.043], [5.937, 4.736, 20.162], [2.275, 3.648, 17.893], [8.337, 9.872, 21.679], [0.749, 8.708, 20.916], [0.066, 3.513, 14.282], [1.319, 6.808, 18.613], [5.494, 1.134, 17.329], [5.519, 8.397, 17.371], [7.598, 7.972, 21.24], [3.526, 1.02, 16.845], [8.746, 3.02, 22.198], [5.797, 2.174, 15.593], [1.072, 3.096, 22.251], [1.173, 6.522, 22.13], [0.727, 1.105, 20.71], [1.662, 7.893, 14.749], [9.174, 8.156, 17.432], [9.458, 6.248, 18.504], [3.627, 5.356, 15.986], [9.834, 10.201, 20.117], [3.477, 8.141, 20.167], [1.06, 5.56, 14.194], [4.03, 4.671, 17.826], [5.761, 0.408, 22.456], [3.067, 6.413, 14.478], [7.581, 1.68, 17.298], [0.057, 2.641, 18.596], [7.371, 7.416, 17.018], [2.621, 8.238, 18.334], [7.29, 3.436, 16.038], [0.525, 4.028, 16.067], [7.509, 4.664, 21.564], [5.965, 9.888, 16.172], [6.04, 1.289, 20.152], [10.047, 7.044, 16.027], [9.393, 4.186, 12.839], [6.271, 3.103, 22.047], [8.902, 6.397, 21.576], [3.427, 1.291, 20.203], [3.628, 6.379, 22.088], [9.339, 0.899, 16.646], [2.302, 1.487, 21.849], [4.858, 2.852, 18.406], [2.379, 10.256, 14.902], [8.719, 10.126, 12.264], [0.836, 1.11, 16.38], [10.341, 8.576, 11.524], [7.137, 0.551, 14.189], [7.616, 7.351, 14.415], [7.394, 4.733, 14.451], [6.146, 4.721, 17.181]]}, "run_times": ["melt and quench of 2 cells with the learned potential PET-MAD, 64 runs (152 atoms): 2,214 to 6,472 s each on 4 vCPUs (AMD EPYC, Intel Xeon).", "r²SCAN relaxation, 128 runs (152 atoms): 79 to 532 s each on 16 vCPUs (AMD EPYC, Intel Xeon).", "HSE06 single point, 4 runs (152 atoms): 392 to 471 s each on 16 vCPUs (AMD EPYC)."]}